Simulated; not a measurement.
{"fragment": "Si(CH3)3", "formula": "SiC3H9", "face": "η₂-CuAl(001)", "about": "Part of a network of reactions for the thermal atomic layer deposition of CuAl on itself. The slab was cut from the crystal at rev-vdW-DF2's lattice (a = 12.064, b = 4.085, c = 6.914 Å), and is 11.3 Å thick, with its lowest 70% of atoms held and Al and Cu outermost. That cell is monoclinic, with β = 124.9°. In rev-vdW-DF2 it had the lowest surface energy of 43 endings of 6 low-index faces that aren't polar, each in its smallest cell, at chemical potentials midway between those of the film's equilibria with its two neighbouring solids. In rev-vdW-DF2's tests of this slab with Cl, CO and an adatom, a finer k-mesh than the energies' moved an energy of adsorption by up to 0.02 eV (1.6%), a wider cell (where the site was the same) by 0.01 eV (1.1%), and more held layers by 0.05 eV (3.6%), where the percentages are of those energies' mean size. The film is taken to be this form of the crystal, though it may grow in another, or be amorphous.", "method": "Plane-wave PAW DFT. rev-vdW-DF2 made the structures and vibrations, from starts that learned potentials proposed, and r²SCAN+rVV10, optB88-vdW and RPBE are single points on those structures. optB88-vdW is close kin to rev-vdW-DF2, so their agreement shows little, and RPBE has no dispersion, so it binds large fragments too weakly. A star marks what is adsorbed. Each fragment is alone in its cell on a clean face, where a film that grows is crowded and rough. Energies are electronic, with no zero-point energy unless they say so. The slab is Al60Cu55, with its lowest 80 atoms held, in a cell of 1.23 nm² by 30 Å, with a dipole correction. Its k-mesh is 2×2 shifted for structures and 3×3 shifted for energies, which are extrapolated from a Gaussian smearing of 0.2 eV. Each energy had a search for lower electronic states. rev-vdW-DF2's also tested for a magnet, and the other methods have spin only where it found one. Free molecules and solids were relaxed in rev-vdW-DF2 too, in cells and meshes of their own, and each method has one cutoff for them and the slab. Atoms count as bonded within 1.22 times the sum of their covalent radii plus 0.1 Å, and hollows of different stacking aren't told apart. Wavenumbers are with the slab held still, so by the reduced mass the stretch of a bond to one of its atoms is too low, by up to about half where that atom is much the lighter.", "search": "The learned potential PET-MAD relaxed 112 starts, which were made by docking it at random sites. It then tried 64 changes to the lowest. Another learned potential relaxed 144 more starts. DFT relaxed 5 of the proposed structures.", "known_errors": ["Against 9 binding energies of H, O and small molecules on Ru, Rh and Ir, derived from measurements, the mean absolute error was 0.33 eV (29% of the mean size) in rev-vdW-DF2, 0.49 (43%) in r²SCAN+rVV10, 0.33 (29%) in optB88-vdW and 0.29 (25%) in RPBE. In rev-vdW-DF2, all of them were too strong. RPBE's error is mostly that of NH₃ and two alkanes, which it binds too weakly or not at all. In rev-vdW-DF2, 7 differences between them of over 0.2 eV (0.61 on average) were 25% off, and 100% had the right sign. So rev-vdW-DF2 missed our pass mark (0.2 eV and 25%, with differences under 50% off and 85% right in sign). Trends between faces are barely tested. No measured case had a halogen, a precursor or a large ligand, or was on Mo or a compound.", "A random 75 early fragments were searched again, about three times as hard and from another seed. In rev-vdW-DF2 that found a state over 0.1 eV lower (3% of a mean formation energy) in 6 of them, by at most 0.8 eV. The larger ones among them had had about 50 to 65 starts on PET-MAD, where later ones have 112."], "formation_energy_eV": {"reaction": "3 CH4(g) + SiH4(g) → Si(CH3)3* + 3.5 H2(g)", "rev-vdW-DF2": 0.15, "r²SCAN+rVV10": 0.26, "optB88-vdW": 0.04, "RPBE": 1.09, "range": "1.05 eV, 273% of their mean size (0.22 eV without RPBE)", "signs": "agree"}, "in_rev-vdW-DF2": {"bonded": "Si to 1 Al", "bonds_to_the_slab_Å": {"Si5–Al(s)": [2.47]}, "own_bonds_Å": {"C1–Si5": 1.9, "Si5–C6": 1.9, "Si5–C10": 1.89}, "bader_charge_e": -0.53, "bader_charges_e": {"C1": -0.69, "Si5": 1.58, "C6": -0.69, "C10": -0.69}, "work_function_eV": {"clean": 4.09, "with_it": 4.1}, "largest_move_of_a_slab_atom_Å": 0.32, "wavenumbers_cm-1": "28 38 44 129 133 144 158 172 173 198 202 282 592 657 665 667 701 712 812 822 824 1213 1218 1230 1391 1396 1398 1405 1408 1415 2907 2907 2924 2972 2973 2992 2994 2998 3006", "poses_and_their_eV_above_it_on_the_structures_mesh": [["Si to 1 Al", 0.0], ["Si to 1 Cu", 0.15]], "structure_Å": "C1 0.00 0.00 3.11; H2 -1.07 0.02 2.84; H3 0.07 0.18 4.20; H4 0.50 0.84 2.61; Si5 0.80 -1.66 2.66; C6 2.64 -1.54 3.11; H7 3.19 -2.46 2.83; H8 2.77 -1.39 4.19; H9 3.13 -0.68 2.61; C10 0.02 -3.01 3.73; H11 -1.06 -3.09 3.53; H12 0.15 -2.79 4.80; H13 0.47 -3.99 3.52; Al(s) 0.45 -2.25 0.29"}, "run_times": ["a search for a fragment's poses with the learned potential PET-MAD (128 atoms): 750 s on 16 vCPUs (AMD EPYC).", "relaxations with a learned potential, and not DFT (128 atoms): 19 s on one shared H100.", "rev-vdW-DF2 relaxation of a slab, 6 runs (115 to 128 atoms): 109 to 851 s each on 16 vCPUs (AMD EPYC, Intel Xeon).", "rev-vdW-DF2 single point on a slab, with a search for lower electronic states, 3 runs (115 to 128 atoms): 36 to 584 s each on 16 vCPUs (AMD EPYC).", "r²SCAN+rVV10 single point on a slab, with a search for lower electronic states, 2 runs (115 to 128 atoms): 228 to 364 s each on 16 vCPUs (AMD EPYC, Intel Xeon).", "optB88-vdW single point on a slab, with a search for lower electronic states, 2 runs (115 to 128 atoms): 135 to 185 s each on 16 vCPUs (AMD EPYC, Intel Xeon).", "RPBE single point on a slab, with a search for lower electronic states, 2 runs (115 to 128 atoms): 63 to 85 s each on 16 vCPUs (AMD EPYC).", "rev-vdW-DF2 force constants of an adsorbate by finite differences in the DFT code, 3 runs (128 atoms): 741 to 1,747 s each on 16 vCPUs (AMD EPYC, Intel Xeon)."]}